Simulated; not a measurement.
{"formula": "NaMg4P3", "space_group": "R-3m", "property": "relaxed structure and formation energy", "method": {"name": "r²SCAN", "program": "dft", "known_error": "On compounds other than oxides and halides in our tests, it missed measured formation enthalpies by 0.06 eV per atom and volumes by 1.6% on average. Its competing phases and elements may have used any of our builds. Put on one zero, their energies agreed within 0.13 meV per atom in nine of ten, but about one magnetic run in fifty ended in another state."}, "notes": ["A learned potential took the relaxation's first steps, and DFT finished it. No distortion of lower symmetry was looked for, except any that an order of spins or orbitals brings, so the crystal may be unstable against one.", "The hull is built from a list of measured and predicted phases of these elements, in the same method. Most of those were relaxed by a learned potential and then loosely by DFT, which in a few left the potential's cell as it was.", "A label such as Mg1 counts that element's sites, in the structure's order.", "The formation energy is relative to bcc Na, hcp Mg and black P (measured enthalpies usually start from red P or else from white P, which lies higher).", "Our list of phases has no other structure of this formula, so none was compared.", "The gap in r²SCAN is typically 20 to 30% too narrow, by our tests."], "values": {"formation_energy_eV_per_atom": -0.77, "energy_above_hull_meV_per_atom": 35, "cohesive_energy_eV_per_atom": 3.03, "band_gap_eV": 1.73, "gap_is_direct": false, "least_direct_gap_eV": 2.09, "density_g_per_cm3": 2.07, "volume_Å3_per_atom": 21.39, "magnetic_order": "none", "dimensions_of_bonding": 3, "is_polar": false, "nearest_neighbours_Å": {"Mg–P": 2.48, "Na–P": 3.1}, "neighbours": {"Na": "6 P at 3.10 Å [NaP₆ octahedron, angles 87 to 93°]", "Mg1": "4 P (1 at 2.48 and 3 at 2.68 Å) [MgP₄ tetrahedron, angles 105 to 114°]", "Mg2": "4 P (3 at 2.50 and 1 at 3.12 Å) [MgP₄ tetrahedron, uneven bonds, angles 100 to 117°]", "P1": "8 Mg (6 at 2.68 and 2 at 3.12 Å)", "P2": "4 Mg (1 at 2.48 and 3 at 2.50 Å) and 3 Na at 3.10 Å"}, "shortest_distances_of_other_pairs_Å": {"Mg–Mg": 3.2, "Na–Mg": 3.38}, "lowest_mixture_of_other_formulas": [{"formula": "Mg3P2", "space_group": "Ia-3", "share_of_atoms": 0.625, "formation_energy_eV_per_atom": -0.824, "structure_is_from": "the Materials Project"}, {"formula": "NaMgP", "space_group": "P4/nmm", "share_of_atoms": 0.375, "formation_energy_eV_per_atom": -0.772, "structure_is_from": "our own calculations"}], "energy_above_that_mixture_meV_per_atom": 35}, "structure": {"cell": {"a": 4.257, "c": 32.704}, "sites": [["Na", "3a", 0, 0, 0], ["Mg", "6c", 0, 0, 0.1996], ["Mg", "6c", 0, 0, 0.4045], ["P", "3b", 0, 0, 0.5], ["P", "6c", 0, 0, 0.2754]], "relaxed_in": "r²SCAN", "before_relaxation": {"source": "a calculated one, made by putting other elements into a structure from the Materials Project or the Crystallography Open Database and relaxing it with the learned potential PET-OMat", "space_group": "R-3m", "cell": {"a": 4.279, "c": 32.815}, "sites": [["Na", "3a", 0, 0, 0], ["Mg", "6c", 0, 0, 0.1996], ["Mg", "6c", 0, 0, 0.4047], ["P", "3b", 0, 0, 0.5], ["P", "6c", 0, 0, 0.2755]]}}, "notes_on_the_results": {"notes": ["Through its 6 P, Na shares edges with 6 Na and 6 Mg, and corners with 12 Mg. Through its 4 P, Mg1 shares edges with 6 Mg, and corners with 3 Na and 12 Mg (Mg–P–Mg 105 to 180°). Through its 4 P, Mg2 shares edges with 3 Na and 3 Mg, and corners with 3 Na and 10 Mg (Mg–P–Mg 114 to 180°).", "No moments survive from a start with parallel spins.", "The band gap is indirect, from Γ to the zone-boundary point k = (0, 0.5, 1). The least direct gap lies at Γ. Here k is in the reciprocal axes of the conventional cell."]}, "run_times": {"relaxation_and_ground_state": ["The learned potential PET-MAD, first guess at the structure, which DFT may not use (8 atoms): 19 s on 4 vCPUs (AMD EPYC).", "r²SCAN single point, 2 runs (8 atoms): 9 s (338 k-points) and 11 s (64 k-points, spin-polarised) on 4 vCPUs (Intel Xeon).", "r²SCAN relaxation (8 atoms, 64 k-points, 5 steps): 7 s on 4 vCPUs (AMD EPYC).", "r²SCAN single point with band energies, 2 runs (8 atoms, 64 k-points): 4 s (bands at 20 k-points) and 5 s (bands at 49 k-points) on 4 vCPUs (AMD EPYC).", "Together these used 3.7 vCPU-minutes."]}}